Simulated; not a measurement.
{"formula": "MnGe2", "space_group": "C2/m", "property": "magnetic ordering temperature, exchange couplings and magnons", "method": {"name": "r²SCAN linear response, with a classical Monte Carlo", "program": "The DFT code and UppASD 6.0.2"}, "notes": ["The spins are turned slightly, with all the electrons free to relax, and the energy is mapped on E = −Σ J e·e over pairs of unit vectors, so a positive J favours parallel spins.", "The Curie–Weiss temperature is much rougher than an ordering temperature, and can have the wrong sign where couplings compete.", "A coupling's neighbours are the number of such pairs that an atom of its first site has, on average.", "The remaining notes are on the crystal's structure and ground state.", "r²SCAN can give a metal moments that are too large, or that the real one lacks, and can choose the wrong order."], "caution": "Some of these results are doubtful; see the notes after them.", "values": {"neel_temperature_K": 578, "mean_field_temperature_K": 719, "curie_weiss_temperature_K": -292, "model_keeps_the_order": true, "magnon_bandwidth_meV": 281, "mean_spins_with_what_they_induce_μB": {"Mn": 2.61}, "chief_couplings": [{"pair": "Mn–Mn", "distance_Å": 2.73, "neighbours": 1, "spins": "parallel", "J_meV": 28.2}, {"pair": "Mn–Mn", "distance_Å": 3.47, "neighbours": 2, "spins": "parallel", "J_meV": 32.9}, {"pair": "Mn–Mn", "distance_Å": 4.38, "neighbours": 2, "spins": "opposed", "J_meV": -6.6}, {"pair": "Mn–Mn", "distance_Å": 4.42, "neighbours": 2, "spins": "parallel", "J_meV": -23.6}, {"pair": "Mn–Mn", "distance_Å": 4.72, "neighbours": 4, "spins": "opposed", "J_meV": -9.9}, {"pair": "Mn–Mn", "distance_Å": 6.4, "neighbours": 2, "spins": "opposed", "J_meV": -8.3}, {"pair": "Mn–Mn", "distance_Å": 6.58, "neighbours": 2, "spins": "opposed", "J_meV": -9.1}]}, "structure": {"cell": {"a": 8.771, "b": 3.472, "c": 7.348, "beta": 119.4}, "sites": [["Mn", "4i", 0.1508, 0, 0.1886], ["Ge", "4i", 0.1624, 0, 0.5513], ["Ge", "4i", 0.4029, 0, 0.1029]], "relaxed_in": "r²SCAN", "starting_structure": "a calculated one from the Alexandria database"}, "ground_state": {"method": "r²SCAN", "program": "dft", "energy_above_hull_meV_per_atom": 203, "magnetic_order": "antiferromagnetic"}, "notes_on_the_results": {"notes": ["In this calculation it is a metal.", "All of one atom's couplings add up to: Mn +186 meV. In such a sum each counts as positive where it favours this order. The model fades them out between 12 and 24 Å, and each sum is of the faded ones, though the chief couplings are given whole. Couplings that aren't listed change these sums markedly. In the model, parallel spins lie 131 meV per spin above this order, with the structure held.", "In the model this order is stable against every small turn, so no spiral, canting or other order lies lower.", "Couplings that oppose this order cancel 44% of those that favour it. The Monte Carlo's figure is sensitive to errors in that share.", "The magnons are from linear spin-wave theory without anisotropy, and long waves travel at 59 km/s in the fastest direction and 42 in the slowest. But the long waves depend too much on distant couplings for that to be given as a value. The higher magnons would be broadened by the electrons' spin flips.", "The response is on a k-mesh of 512 points, with a smearing of 0.1 eV.", "A metal's distant couplings converge slowly. In our test on 142 metals of up to 16 atoms, by the force theorem, a k-mesh 1.5 times as fine, with the couplings faded out by 36 Å, changed the mean-field temperature by a median 1%. It changed those stiffnesses and magnon speeds that we would give as values by a median 3%, and one in ten by over 14%, and it reversed the order's stability against small turns in 9 of the metals.", "The remaining notes are on the crystal's structure and ground state.", "Another structure of this formula, one from the Materials Project in space group I4/mcm, lies 31 meV per atom below the crystal."]}, "run_times": {"this_property": ["r²SCAN single point (12 atoms, 72 k-points, spin-polarised, light settings): 12 s on 4 vCPUs (AMD EPYC).", "r²SCAN single point with exchange couplings (12 atoms, 512 k-points, spin-polarised): 17 min on 16 vCPUs (Intel Xeon).", "UppASD, classical Heisenberg Monte Carlo temperature scan with the model's ground state and spin waves (4 spins and 2,378 couplings per cell, supercells of some thousands of spins): 5.4 min on 4 vCPUs (AMD EPYC).", "Together these used 4.8 vCPU-hours."]}}